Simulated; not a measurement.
{"what": "The least recoil energy that knocks Hf off a surface, as in sputtering and in the ion step of plasma atomic layer etching", "surface": "a rearranged form of amorphous HfO₂ with F, then modified (added HF: 1 in the cell, or 0.8 per nm²)", "kick": "It's given to the Hf atom, along the outward normal.", "series": "Other records change the material, its ending, the modifier, its coverage, the kicked atoms or the angle.", "method": "Born–Oppenheimer molecular dynamics in plane-wave PAW DFT, with r²SCAN in VASP, a cutoff of 400 eV and no dipole correction. It has Γ alone, Gaussian smearing of 0.08 eV, whose free energy it follows, and the PAW files F, H, Hf_pv and O.", "search": "The kicked atoms are given one common velocity, and the rest start still, at 0 K. Velocity Verlet moves them on VASP's forces, with no thermostat and a time step that keeps each move under about 0.1 Å. As bonds stretch, the electrons are solved again from spin-polarised starts, and a lower state is taken. A trial near the threshold then goes back to about where that state became the lower. The energy that it still gains is added to the outward motion of the kicked atoms and their ligands. A trial ends once the leading atom has turned back, or has come clear, with whatever it carries, by 2.5 Å more than the covalent radii's sum and at least 4 Å, or by 0.8 Å less once it's over the whole slab and pulled by under 0.2 eV/Å. One that does neither in 1.6 ps or 700 steps, or that nears the slab's next image, counts as not leaving. One that is clear counts as leaving if it has energy to spare. That is its kinetic energy along the normal, less the binding that remains and the numerical drift of the total energy, of which a hot molecule, or one with atoms that weren't kicked, is charged only its rise's share. The binding comes from the slab and the fragment calculated apart, each neutral and as it stands. Kicks are tried until one that takes it off and one that doesn't lie within 6%. That assumes that a stronger kick never does less, which can fail where the atom runs into others or can take them with it. Where that seemed likely, a weaker kick was tried too.", "limits": "This is one site and one direction, and counts only the first flight. What leaves is taken to be neutral, and the electrons stay in their lowest state that was found. Their total spin is free to change, which a real flight may be too quick for, and would then cost more. There are no vibrations, which would spread the threshold, and no spin–orbit coupling, which would lower it for a heavy open-shell atom. It isn't the ion energy at which sputtering begins, since an ion passes on only part of its energy, and that has to be turned outwards.", "check_against_measurements": "Three thresholds in r²SCAN were checked against electron-beam damage. A threshold's largest part is the energy to free an atom, which was checked by 24 elements' cohesive energies, without zero-point or spin–orbit terms. In r²SCAN those are a mean of 0.36 eV (6%) off, and the differences between elements 0.51 eV (25%), of which 94% have the right sign. The three thresholds meet the marks that were set beforehand, and those differences miss theirs, of 20%. Neither check has a surface of this sort, so it's unchecked.", "slab": "Hf₂₈F₉H₇O₅₅, over 119 Å². The slab was cut from a glass that the learned potential PET-MAD-S 1.6 quenched from the melt, and that r²SCAN+rVV10 relaxed to zero stress. Its lower part is held, and carries three split water molecules. That potential placed the water, and annealed the slab, and r²SCAN+rVV10 then chose among several forms. The top's F atoms took the places of the hydroxyls from four split water molecules. This is one patch of 1.2 nm² of one glass, whose sites differ from each other and from other patches'. All that, and any count in its name, describes the surface as it was first made. A further search with nothing added, on learned potentials and then in DFT, found a rearranged form, which is the start here. Its energy against the first, in eV a cell, is -0.29 in r²SCAN+rVV10, -0.28 in RPBE and -0.23 in rev-vdW-DF2. Back bonds broken: 5 Hf–F and 4 Hf–O. New ones: 3 Hf–O and 4 Hf–F. A real surface needn't have this form. The modified layer is the lowest, in r²SCAN+rVV10 in our DFT code, of those that learned potentials proposed after 4,489 trial structures. A plasma leaves a layer that is less ordered, and often thicker. Its lattice is r²SCAN+rVV10's, from our DFT code. Its free atoms were relaxed in r²SCAN in VASP, to a largest force of 0.03 eV/Å.", "threshold_in_r²SCAN": {"eV": 19.4, "between_eV": [18.87, 19.91], "found": "as the middle of those two kicks, to within 2.7%", "the_Hf_leaves_just_above_it_as": "HfFO(OH)"}, "the_kicked_atoms": {"about": "In r²SCAN, before the kick. Bonds are judged by distance, up to 1.25 times the covalent radii's sum, but none is counted between a compound's cations, and only one for an H on a non-metal. Bader's charges scatter by about 0.1 e between like atoms.", "kicked_mass_Da": 178.5, "depth_of_the_Hf_under_the_highest_atom_Å": 3.65, "bonds_to_the_rest_Å": {"Hf–O": [1.95, 2.04, 2.06, 2.1, 2.27], "Hf–F": [2.12]}, "in_the_way": "Going straight, a kicked Hf would pass 2.96 Å from Hf 63. They're 3.48 Å apart at rest, and their covalent radii sum to 3.50. So it probably has to squeeze past, and the threshold may not be a measure of its bonds alone.", "Bader_charges_e": {"the_kicked_Hf": 2.64, "mean_of_the_atoms_that_hold_it": {"F": -0.74, "O": -1.29}}, "the_slab's_gap_on_these_k_points_eV": 4.28}, "frozen_removal_energy": {"about": "The energy to take the kicked atoms far away with every atom frozen, theirs and the slab's, as single points on the r²SCAN structure. The slab and the free atoms are each neutral, and each the lowest that a few starting spins led to. The other methods start from r²SCAN's electronic states, and only rVV10 has long-range dispersion. Nothing relaxes, so it's more than a desorption energy.", "eV": {"r²SCAN": 25.4, "r²SCAN+rVV10": 25.73, "PBEsol": 25.3, "RPBE": 22.81, "HSE06": 25.44}, "the_methods": "agree that it costs energy", "spread_eV": 2.92, "spread_%_of_r²SCAN's": 11.5, "moments_in_r²SCAN_μB": {"free Hf": 2, "the slab that is left": 4.0}}, "trials_in_r²SCAN": [{"kick_eV": 18.87, "outcome": "the Hf turned back", "after_fs": 252, "steps_calculated": 179, "highest_rise_Å": 3.53, "drift_of_the_total_energy_%_of_the_kick": 4.0}, {"kick_eV": 19.91, "outcome": "HfFO(OH) leaves", "after_fs": 576, "steps_calculated": 444, "highest_rise_Å": 6.92, "binding_that_remains_eV": 0.08, "spare_eV": 0.53, "drift_of_the_total_energy_%_of_the_kick": 7.6}, {"kick_eV": 20.98, "outcome": "HfFO(OH) leaves", "after_fs": 370, "steps_calculated": 274, "highest_rise_Å": 6.84, "binding_that_remains_eV": 0.1, "spare_eV": 1.88, "drift_of_the_total_energy_%_of_the_kick": 5.5}, {"kick_eV": 23.32, "outcome": "HfFO(OH) leaves", "after_fs": 230, "steps_calculated": 181, "highest_rise_Å": 5.73, "kinetic_energy_along_the_normal_eV": 4.57, "binding_that_remains_eV": 0.24, "spare_eV": 4.11, "drift_of_the_total_energy_%_of_the_kick": 2.8}, {"kick_eV": 35.86, "outcome": "HfFO(OH) leaves", "after_fs": 161, "steps_calculated": 134, "highest_rise_Å": 6.26, "kinetic_energy_along_the_normal_eV": 13.86, "binding_that_remains_eV": 0.17, "spare_eV": 13.39, "drift_of_the_total_energy_%_of_the_kick": 1.6}], "the_slowest_flight_that_left": {"about": "In r²SCAN, after the kick of 19.91 eV. The rise, the kinetic energy and the pull are along the normal, for the centre of mass of the kicked atoms with any ligands that hung on them, less any that have broken away. Their moment is that within the PAW spheres, which hold only part of it.", "columns": ["fs", "rise_Å", "kinetic_energy_eV", "the_cell's_potential_energy_eV", "pull_back_eV_per_Å", "moment_μB"], "rows": [[11.8, 0.53, 16.92, 2.67, 9.14, 0.0], [23.8, 1.01, 12.66, 5.46, 8.06, 0.0], [38.8, 1.52, 8.95, 7.8, 6.34, 0.0], [56.52, 2.03, 6.89, 8.84, 1.94, 0.0], [76.02, 2.53, 4.9, 10.79, 6.39, 0.0], [101.87, 3.02, 2.32, 13.3, 4.06, 0.0], [139.37, 3.51, 0.84, 13.91, 3.87, 0.0], [197.32, 4.01, 0.62, 12.4, -0.7, 0.0], [260.53, 4.5, 0.41, 13.87, -1.61, 0.0], [310.03, 5.01, 0.98, 14.13, 2.91, 0.0], [394.3, 5.5, 0.5, 14.39, -5.25, 0.0], [473.62, 6.0, 0.49, 13.36, -2.29, 0.0], [533.82, 6.51, 1.97, 13.2, 2.6, 0.0]], "hardest_pull_eV_per_Å": 9.36, "at_a_rise_of_Å": 0.6, "as_HfFO(OH)_comes_clear": {"angle_from_the_normal_deg": 21, "kinetic_energy_of_its_sideways_motion_eV": 0.12, "kinetic_energy_of_its_rotation_and_vibration_eV": 2.98, "kinetic_energy_of_the_slab_eV": 3.67, "largest_move_of_an_atom_of_the_slab_Å": 1.73}}, "least_energy_of_a_particle_that_could_give_the_kick": {"about": "By the kinematics of one elastic head-on collision, from the r²SCAN threshold. They hold only for one direct hit from behind the atom, as by an electron that has crossed a thin foil, and aren't thresholds for a plasma's ions.", "an_ion_eV": {"He": 226.0, "Ne": 53.1, "Ar": 32.4, "Kr": 22.3, "Xe": 19.9}, "an_electron_keV": 858.0}, "tests_of_the_method": {"The frozen removal energy in r²SCAN on a shifted 2×2 mesh": {"eV": 25.38, "difference_eV": -0.02, "difference_%": -0.1}}, "structure": {"about": "In Å, with atoms counted from 0.", "cell": [[11.045, 0.0, 0.0], [-0.301, 10.819, 0.0], [0.0, 0.0, 26.7]], "symbols": ["O", "O", "O", "Hf", "Hf", "O", "O", "O", "Hf", "O", "Hf", "Hf", "O", "O", "O", "O", "O", "Hf", "O", "Hf", "Hf", "O", "O", "O", "O", "O", "O", "Hf", "O", "O", "Hf", "O", "Hf", "Hf", "O", "Hf", "O", "O", "O", "Hf", "O", "H", "H", "O", "H", "H", "O", "H", "H", "O", "Hf", "O", "O", "O", "O", "O", "Hf", "Hf", "O", "O", "Hf", "O", "O", "Hf", "O", "O", "O", "O", "Hf", "O", "Hf", "O", "Hf", "O", "O", "O", "O", "Hf", "Hf", "Hf", "Hf", "O", "O", "O", "Hf", "O", "O", "Hf", "O", "F", "F", "F", "F", "F", "F", "F", "F", "F", "H"], "positions": [[4.261, 1.958, 4.916], [9.528, 8.735, 4.066], [10.165, 4.413, 4.75], [1.026, 4.792, 4.981], [-0.088, 9.996, 4.558], [4.146, 7.474, 2.655], [6.901, 8.256, 4.61], [1.971, 3.436, 3.627], [3.057, 7.979, 4.209], [5.046, 4.194, 6.951], [2.333, 1.742, 4.914], [5.618, 2.347, 6.356], [9.872, 0.572, 5.287], [7.57, 2.533, 5.751], [1.544, 9.102, 3.87], [0.983, 5.385, 6.872], [2.018, 6.307, 4.3], [8.725, 8.243, 5.782], [9.403, 6.454, 6.39], [8.717, 4.309, 6.109], [5.617, 9.168, 6.042], [10.53, 9.066, 6.431], [4.279, 2.08, 8.061], [5.564, 0.263, 6.567], [1.72, 0.124, 5.932], [3.958, 7.954, 6.117], [6.887, 7.56, 6.973], [8.797, 1.012, 6.78], [7.66, 9.826, 6.836], [9.74, 2.813, 7.216], [-0.152, 6.857, 7.828], [7.726, 4.499, 7.956], [0.732, 10.249, 7.7], [0.517, 3.438, 7.92], [1.548, 3.061, 6.13], [6.206, 5.764, 7.69], [1.466, 8.172, 7.661], [6.846, 1.814, 8.203], [5.192, 9.052, 8.168], [3.387, 7.977, 8.179], [6.962, 5.309, 5.578], [6.879, 6.044, 4.958], [6.892, 8.544, 3.691], [1.034, 0.885, 3.479], [0.503, 1.544, 3.021], [2.618, 3.776, 3.006], [4.565, 9.685, 4.312], [4.377, 10.627, 4.22], [3.936, 6.808, 2.0], [4.202, 6.121, 8.353], [4.12, 3.982, 8.889], [9.339, 8.112, 8.732], [10.037, 0.154, 8.229], [10.322, 5.047, 8.618], [5.934, 4.495, 9.711], [2.813, 10.215, 8.582], [5.157, 0.306, 8.606], [7.335, 8.738, 8.74], [1.01, 1.483, 8.347], [3.943, 2.923, 10.865], [7.531, 3.066, 9.541], [-0.006, 3.152, 10.202], [0.293, 6.949, 9.961], [4.264, 4.975, 12.886], [6.725, 6.906, 9.4], [0.485, 9.859, 9.846], [4.523, 0.189, 10.545], [6.662, 10.527, 9.443], [10.835, 1.038, 10.002], [8.389, 4.355, 10.862], [10.218, 5.174, 10.592], [8.9, 1.673, 10.142], [2.348, 10.276, 10.719], [2.148, 3.97, 9.115], [6.599, 1.952, 10.994], [7.865, 8.94, 10.776], [2.895, 8.064, 10.156], [9.88, 8.537, 10.704], [7.071, 5.926, 11.055], [7.911, 0.172, 11.108], [4.932, 1.588, 11.971], [1.652, 1.284, 11.035], [9.615, 10.538, 11.389], [0.757, 5.085, 11.765], [1.899, 3.436, 11.089], [8.953, 6.696, 11.255], [3.184, 5.345, 11.119], [1.876, 6.91, 11.448], [5.48, 6.697, 12.182], [2.156, 8.958, 12.248], [4.841, 2.921, 13.493], [3.491, 0.41, 12.741], [6.535, 0.125, 12.653], [0.036, 7.882, 12.254], [2.577, 3.701, 13.059], [2.866, 6.578, 13.231], [4.56, 5.383, 14.705], [6.227, 4.52, 12.393], [5.083, 7.569, 12.065]], "held_atoms": [0, 1, 2, 3, 4, 5, 6, 7, 8, 9, 10, 11, 12, 13, 14, 15, 16, 17, 18, 19, 20, 21, 22, 23, 24, 25, 26, 27, 28, 29, 30, 31, 32, 33, 34, 35, 36, 37, 38, 39, 40, 41, 42, 43, 44, 45, 46, 47, 48], "kicked_atoms": [78], "direction_of_the_kick": [0, 0, 1], "moves_of_over_0.2_Å_by_the_end_of_the_trial_at_19.91_eV": {"O 51": [0.04, -0.16, 0.18], "O 52": [-0.25, 0.05, 0.11], "O 54": [-0.34, -0.29, 0.14], "Hf 56": [0.19, 0.12, 0.04], "O 59": [-0.49, -0.42, 0.92], "Hf 60": [-0.26, 0.19, 0.21], "O 61": [-0.1, -0.08, -0.24], "O 62": [0.18, -0.16, 0.0], "Hf 63": [-0.48, -0.76, 0.12], "O 64": [-0.1, -0.04, -0.23], "O 65": [-0.12, 0.12, -0.24], "O 66": [-0.18, 0.21, -0.07], "O 67": [-0.07, -0.08, 0.23], "Hf 68": [-0.19, 0.08, -0.17], "O 69": [0.19, -0.03, -0.12], "Hf 72": [-0.2, -0.05, -0.08], "O 73": [0.03, -0.23, 0.15], "O 74": [-0.16, 0.03, 0.46], "Hf 78": [0.76, -0.78, 6.92], "Hf 80": [-0.01, -0.57, 0.22], "O 81": [-0.24, -0.1, 0.09], "O 82": [0.18, 0.09, 0.05], "O 83": [-0.06, -0.32, 0.15], "Hf 84": [-0.16, -0.27, -0.07], "O 85": [-1.71, -0.14, 7.45], "O 86": [-0.01, -0.24, 0.17], "Hf 87": [0.08, -0.26, 0.02], "O 88": [2.3, -0.92, 4.1], "F 89": [-1.49, -0.32, -0.43], "F 90": [-0.04, -0.3, 0.22], "F 91": [0.13, -1.01, -0.22], "F 92": [0.08, -0.2, 0.34], "F 93": [-1.42, -0.91, -0.4], "F 94": [-0.39, 0.2, 0.92], "F 95": [-0.56, 0.4, 0.11], "F 96": [0.03, 0.26, -0.63], "F 97": [0.16, -0.86, 5.98], "H 98": [1.92, -1.22, 3.99]}}, "run_times": ["r²SCAN relaxation in VASP (99 atoms): 730 s on 16 vCPUs (AMD EPYC).", "single point in VASP (r²SCAN), 8 runs (94 to 99 atoms): 147 to 2,649 s each on 16 vCPUs (AMD EPYC, Intel Xeon).", "single points of a free atom or molecule in VASP, in several spin states (r²SCAN), 5 runs (1 to 5 atoms): 134 to 712 s each on 16 vCPUs (AMD EPYC, Intel Xeon).", "a leg of a r²SCAN trajectory in VASP, 28 runs (99 atoms): 1,109 to 5,165 s each on 16 vCPUs (AMD EPYC, Intel Xeon).", "single points in VASP (r²SCAN, r²SCAN+rVV10, PBEsol, RPBE), 2 runs (98 to 99 atoms): 459 to 1,412 s each on 16 vCPUs (AMD EPYC).", "single points of a free atom or molecule in VASP, in several spin states (r²SCAN, r²SCAN+rVV10, PBEsol, RPBE) (1 atoms): 642 s on 16 vCPUs (AMD EPYC).", "r²SCAN single point in VASP, with Bader's charges by critic2 (99 atoms): 288 s on 16 vCPUs (AMD EPYC).", "single points in VASP (r²SCAN, HSE06), 2 runs (98 to 99 atoms): 783 to 3,919 s each on 16 vCPUs (AMD EPYC, Intel Xeon).", "single points of a free atom or molecule in VASP, in several spin states (r²SCAN, HSE06) (1 atoms): 798 s on 16 vCPUs (Intel Xeon)."]}